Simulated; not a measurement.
{"formula": "Ti6CuGa", "space_group": "P4/mmm", "property": "plasma frequency and Fermi velocity", "method": {"name": "r²SCAN", "program": "The DFT code and BoltzTraP2 26.3.1", "known_error": "In our tests on 28 metals, its plasma frequencies missed the measured ones by 13% in the median and were mostly too high, most of all in the magnets Fe and FeSn, at 1.7 and 2.6 times the measured."}, "notes": ["BoltzTraP2 interpolated the bands from 968 irreducible k-points. The sums over the Fermi surface are at 300 K, without spin–orbit coupling, averaged over magnetic domains. The plasma frequency is Drude's, unscreened. All electrons are taken to have one mean free path λ, which isn't calculated. Correlations that make electrons heavier are left out.", "These are the figures of the magnetic order that is given, and can change much with that order.", "The remaining notes are on the crystal's structure and ground state.", "r²SCAN can give a metal moments that are too large, or that the real one lacks, and can choose the wrong order."], "caution": "The crystal's structure or ground state is in some doubt; see the notes after the results.", "values": {"plasma_frequency_eV": 2.11, "rms_fermi_velocity_1e5_m_per_s": 1.76, "resistivity_times_mean_free_path_1e-16_ohm_m2": 21.8, "lowest_plasma_frequency_eV": 1.77, "highest_plasma_frequency_eV": 2.26, "resistivity_times_mean_free_path_along_best_axis_1e-16_ohm_m2": 19.5, "resistivity_times_mean_free_path_along_worst_axis_1e-16_ohm_m2": 28.5}, "structure": {"cell": {"a": 3.992, "c": 7.977}, "sites": [["Ti", "1a", 0, 0, 0], ["Ti", "1b", 0, 0, 0.5], ["Ti", "4i", 0, 0.5, 0.2471], ["Cu", "1c", 0.5, 0.5, 0], ["Ga", "1d", 0.5, 0.5, 0.5]], "relaxed_in": "r²SCAN", "starting_structure": "a calculated one from the Alexandria database"}, "ground_state": {"method": "r²SCAN", "program": "dft", "energy_above_hull_meV_per_atom": 53, "magnetic_order": "antiferromagnetic"}, "notes_on_the_results": {"notes": ["The plasma frequency is 2.26 eV in the ab plane and 1.77 along c, with a root mean square of 2.11. On their own k-mesh, these sums have 0.87 states per eV and atom at the Fermi level.", "The resistivity times λ is 19.5 × 10⁻¹⁶ Ω m² in the ab plane and 28.5 along c, with a harmonic mean of 21.8.", "The remaining notes are on the crystal's structure and ground state.", "In its magnetic order, a distortion strains the crystal by up to 0.4%, which is averaged out in the structure that is given."]}, "run_times": {"this_property": ["r²SCAN single point with band energies, 8 runs (16 atoms, 350 k-points, spin-polarised): from 55 s (bands at 144 k-points) to 78 s (bands at 320 k-points) on 16 vCPUs (AMD EPYC), summing to 9.1 min.", "BoltzTraP2, band interpolation and Boltzmann transport, 4 runs (16 atoms, 24 bands): from 5 s (61 irreducible k-points) to 11 s (968 irreducible k-points) on 4 vCPUs (Intel Xeon), summing to 28 s.", "Together these used 2.4 vCPU-hours."]}}